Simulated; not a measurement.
{"formula": "Cs2AgNbS4", "space_group": "Fddd", "property": "spin–orbit splittings at the band edges", "method": {"name": "r²SCAN with spin–orbit coupling", "program": "dft", "known_error": "In our tests on 11 semiconductors with no atom heavier than tellurium, r²SCAN's split-off energies were typically 5% under the measured ones (in Carrier and Wei, arXiv:cond-mat/0403409), while its gaps are usually too narrow, and its spin splittings have had only one test against measurement (Sakano et al., arXiv:1205.3005)."}, "notes": ["The bands, and so the gap, were made self-consistent with spin–orbit coupling, with no atom moved.", "The crystal has an inversion, which with time reversal keeps every level twofold, so no band's spins are split.", "Coordinates of k are in the reciprocal axes of the conventional cell.", "The remaining notes are on the crystal's structure and ground state.", "r²SCAN+rVV10 puts Cu's and Ag's filled d levels too high, so such a compound's gap is typically 0.6 to 1.1 eV too narrow, and can close."], "values": {"r²SCAN_gap_without_the_coupling_eV": 2.52, "r²SCAN_gap_with_the_coupling_eV": 2.51, "valence_top_at": "near k = (0.51, 0.02, 0.03)", "conduction_bottom_at": "near k = (0, 0, 0.33)", "valence_spin_splitting_meV": 0, "valence_spin_splitting_coefficient_α_eV_Å": 0, "conduction_spin_splitting_meV": 0, "conduction_spin_splitting_coefficient_α_eV_Å": 0}, "structure": {"origin_choice": 2, "cell": {"a": 5.934, "b": 14.034, "c": 24.375}, "sites": [["Cs", "16g", 0.125, 0.125, 0.4453], ["Ag", "8a", 0.125, 0.125, 0.125], ["Nb", "8b", 0.125, 0.125, 0.625], ["S", "32h", 0.0924, 0.2786, 0.9297]], "relaxed_in": "r²SCAN+rVV10", "starting_structure": "a measured one from the Crystallography Open Database"}, "ground_state": {"method": "r²SCAN+rVV10", "program": "dft", "energy_above_hull_meV_per_atom": 0, "magnetic_order": "none"}, "notes_on_the_results": {"notes": ["Without the coupling, neither edge is a threefold level that lies clear of the other bands, so no split-off energy is given."]}, "run_times": {"this_property": ["r²SCAN single point, 2 runs (16 atoms): 16 s (20 k-points) and 28 s (80 k-points) on 4 vCPUs (AMD EPYC).", "r²SCAN single point with band energies, 3 runs (16 atoms, 20 k-points): from 11 s (bands at 29 k-points) to 14 s (bands at 40 k-points) on 16 vCPUs (AMD EPYC), summing to 38 s.", "r²SCAN single point with band energies (16 atoms, 20 k-points, bands at 15 k-points): 21 s on 4 vCPUs (AMD EPYC).", "r²SCAN+SOC single point with band energies (16 atoms, 20 k-points, with a search for the band edges over many further k-points): 31 s on 16 vCPUs (AMD EPYC).", "Together these used 23 vCPU-minutes."]}}